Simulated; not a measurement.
{"formula": "LiBiW2O8", "space_group": "P2/c", "property": "electric field gradients and quadrupole couplings", "method": {"name": "r²SCAN", "program": "dft", "known_error": "In our tests on 74 crystals, 83 quadrupole couplings of various elements lay typically 10% from the measured ones, and within 25% four times in five, though small ones can be far off."}, "notes": ["The gradients are for atoms at rest. Vzz is the tensor's principal value of largest size. A coupling is the size of eQVzz/h, for the isotope's tabulated quadrupole moment Q (Stone, IAEA, INDC(NDS)-0833, 2021, and for Bi arXiv:2503.19488). A site's number counts its element's sites in the structure's order. The gradients are calculated with harder PAW data than usual, which can change the gradients at elements other than Bi by about a tenth.", "Spin–orbit coupling is left out, which can move the gradients at and beside Bi and W. In our tests it moved some heavy elements' by next to nothing, and Bi's in Bi₂Se₃ by over half.", "The remaining notes are on the crystal's structure and ground state.", "With spin–orbit coupling a gap in r²SCAN is usually too narrow, so it needn't be nearer the real one than the gap without."], "caution": "Some of these results are doubtful; see the notes after them.", "values": {"sites": {"Li": {"Vzz_1e21_V_per_m2": 0.125, "asymmetry": 0.79, "isotope": "7Li", "quadrupole_coupling_size_MHz": 0.121, "highest_NQR_line_MHz": 0.067}, "Bi": {"Vzz_1e21_V_per_m2": -12.8, "asymmetry": 0.85, "Vzz_axis": "at 55° to its shortest bond (to O)", "isotope": "209Bi", "quadrupole_coupling_size_MHz": 131, "highest_NQR_line_MHz": 20.5}, "W": {"Vzz_1e21_V_per_m2": 24.8, "asymmetry": 0.84}, "O1": {"Vzz_1e21_V_per_m2": -4.57, "asymmetry": 0.49, "isotope": "17O", "quadrupole_coupling_size_MHz": 2.83, "highest_NQR_line_MHz": 0.813}, "O2": {"Vzz_1e21_V_per_m2": 2.89, "asymmetry": 0.56, "isotope": "17O", "quadrupole_coupling_size_MHz": 1.79, "highest_NQR_line_MHz": 0.508}, "O3": {"Vzz_1e21_V_per_m2": 2.56, "asymmetry": 0.53, "isotope": "17O", "quadrupole_coupling_size_MHz": 1.59, "highest_NQR_line_MHz": 0.454}, "O4": {"Vzz_1e21_V_per_m2": 1.49, "asymmetry": 0.92, "isotope": "17O", "quadrupole_coupling_size_MHz": 0.923, "highest_NQR_line_MHz": 0.247}}}, "structure": {"cell": {"a": 4.976, "b": 6.103, "c": 11.054, "beta": 114.48}, "sites": [["Li", "2e", 0, 0.2657, 0.25], ["Bi", "2f", 0.5, 0.8264, 0.25], ["W", "4g", 0.2681, 0.3274, 0.0189], ["O", "4g", 0.1518, 0.3975, 0.5955], ["O", "4g", 0.2225, 0.1487, 0.1364], ["O", "4g", 0.2754, 0.1403, 0.8956], ["O", "4g", 0.3455, 0.4115, 0.3909]], "relaxed_in": "r²SCAN", "starting_structure": "a calculated one from the Materials Project"}, "ground_state": {"method": "r²SCAN", "program": "dft", "energy_above_hull_meV_per_atom": 0, "magnetic_order": "none"}, "notes_on_the_results": {"notes": ["By Löwdin's projections, Bi's p orbital along the axis of Vzz holds 0.49 electrons, and the two across it 0.46 each on average. These counts move charge from anions to cations, so they compare only between sites with like neighbours, and to about 0.03 electron. In our tests an imbalance of under 0.2 electron followed the gradient poorly.", "Where the asymmetry is near 1, Vzz's sign and axis say little.", "The remaining notes are on the crystal's structure and ground state.", "Without spin–orbit coupling, a wide gap in r²SCAN of an oxide of Bi is typically within about 10% of the measured edge of absorption."]}, "run_times": {"this_property": ["r²SCAN single point with electric field gradients (24 atoms, 120 k-points, 800 eV cutoff): 52 s on 16 vCPUs (Intel Xeon).", "r²SCAN single point (24 atoms, 120 k-points): 27 s on 16 vCPUs (Intel Xeon).", "Together these used 21 vCPU-minutes."]}}